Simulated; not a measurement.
{"formula": "Rb2Ca(CO3)2", "space_group": "R-3m", "property": "orbital make-up of the electronic states", "method": {"name": "r²SCAN, with Löwdin's projections of the states", "program": "our DFT code", "known_error": "In our tests on 61 crystals, our DFT code and VASP agreed within 0.05 eV on a centre and 1 point on a share nine times in ten, but another choice of orbitals often changes a share by 10 to 60% of itself, and typically moves a centre by 0.1 eV, or by 0.3 for an early metal's d and 0.7 for a metal's p."}, "notes": ["Our DFT code projects the states on free atoms' orbitals, made orthogonal by Löwdin's method, and our own script averages over energy, so counts and shares are approximate.", "A shell's centre is the mean energy of the middle 80% of its filled states, over all its element's atoms, and its marks are the means around their 10% and 90% points. Its count includes its share of the bonds, so a formally empty shell has one too.", "What a shell has below the lowest energy that is counted, as in the 2s bands of N, O and F, is left out, so its count can be short.", "Energies are from the valence-band top, and states are counted down to −12 eV, or −17 for Rb 4p. A shell may have gaps between its marks, so its centre is a mean and needn't be a level. Weight in a distant band can pull a mark far out, and the centre too.", "The shares of the highest filled and the lowest empty state are means over any states that are degenerate with them. Those within 0.3 eV can differ, since a flatter band nearby can outweigh that state.", "The rest of the states lies in shells that aren't named, such as most elements' outer s, or in no orbital, as between the atoms. At the lowest empty state it is so large that the named shells are a poor description. Most metals' empty p shells aren't projected on, so their neighbours' counts and shares take in part of that weight.", "The empty d shell of Ca is projected on for the shares, and not for the counts.", "The d shell of Ca is wide enough to take in part of the neighbours' states, so its weight in the filled states can be too high.", "These states are calculated without spin–orbit coupling, which would split Rb 4p.", "The remaining notes are on the crystal's structure and ground state.", "The gap in r²SCAN is typically 20 to 30% too narrow, by our tests."], "values": {"filled_shells": {"Rb 4p": {"electrons_per_atom": 6.0, "centre_eV": -9.4, "lower_mark_eV": -9.8, "upper_mark_eV": -8.7}, "C 2p": {"electrons_per_atom": 1.4, "centre_eV": -5.92, "lower_mark_eV": -6.3, "upper_mark_eV": -5.5}, "O 2p": {"electrons_per_atom": 4.9, "centre_eV": -3.08, "lower_mark_eV": -7.0, "upper_mark_eV": -0.7}}, "shares_within_0.3_eV_of_the_valence_band_top_percent": {"O 2p": 99, "the rest": 1}, "shares_within_0.3_eV_of_the_conduction_band_bottom_percent": {"Ca 3d": 30, "C 2p": 29, "O 2p": 13, "the rest": 29}, "shares_of_the_highest_filled_state_percent": {"O 2p": 100}, "shares_of_the_lowest_empty_state_percent": {"C 2p": 4, "O 2p": 2, "the rest": 94}}, "structure": {"cell": {"a": 5.497, "c": 18.477}, "sites": [["Rb", "6c", 0, 0, 0.2105], ["Ca", "3a", 0, 0, 0], ["C", "6c", 0, 0, 0.4073], ["O", "18h", 0.1355, 0.8645, 0.5923]], "relaxed_in": "r²SCAN", "starting_structure": "a calculated one, made by putting other elements into a structure from the Materials Project or the Crystallography Open Database and relaxing it with the learned potential PET-OMat"}, "ground_state": {"method": "r²SCAN", "program": "our DFT code", "energy_above_hull_meV_per_atom": 0, "magnetic_order": "none"}, "notes_on_the_results": {"notes": ["The highest energy at which Rb 4p holds most of the states is −9.01 eV, and the next band begins 0.55 eV above that."]}, "run_times": {"this_property": ["Our DFT code, r²SCAN single point with density of states, 2 runs (11 atoms, 6×6×6 k-mesh, 12×12×12 k-mesh for the density of states): 15 to 17 s each on 16 vCPUs (Intel Xeon).", "Of these, the runs added for the analysis of the shells (methods run: r²SCAN) used 4.0 vCPU-minutes.", "Of these, the runs added for the analysis of the band edges (methods run: r²SCAN) used 4.5 vCPU-minutes.", "A calculation may also rest on runs that weren't added for it."]}}